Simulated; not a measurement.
{"property": "migration barrier of a dopant or an impurity", "host": "ZrO2", "host_structure": "monoclinic", "guest": "Cu", "defect": "interstitial Cu", "charge": 2, "unpaired_electrons": 1, "choice_of_charge": "A rough first look in r²SCAN tried the charges +2, +1 and 0. This one was taken as the lowest of those over part of the gap. It needn't be the stable one at a given Fermi level.", "definition": "The highest point of the lowest path that was found on which the guest can travel without end in at least one direction, counted from the defect's lowest form (a form is a relaxed local minimum), at a fixed charge and spin. As for diffusion in equilibrium, the path needn't pass through that form, though a guest that starts there has to get out of it first. The guest may take a host atom's site while that atom stays beside it (within 3.3 Å for the lowest form, unless the path has a lower one, and about 4.7 Å on the way, or 0.3 Å more in the larger cell). It leaves out the energy to form the defect, and any trapping at others.", "method": "Plane-wave PAW DFT in our DFT code, on the host's r²SCAN lattice, with the supercell fixed and all atoms free. Forms were relaxed from many starts and joined by climbing-image elastic bands, in r²SCAN at 420 eV, in 96 sites with one mean-value k-point. The search then went on from its low forms and hops in 240 sites with the Γ point. In all it took 106 relaxations and 58 bands in r²SCAN. r²SCAN's barrier is from single points on the deciding structures, at 520 eV with one mean-value k-point. HSE06's adds to each of those the change from r²SCAN to HSE06 in the 96-site cell, where both relaxed the forms and the bands. HSE06 had no search of its own. The number of unpaired electrons was held, and a path on which it changes could be lower. A charged cell has a uniform background, and no correction, which would nearly cancel in a barrier. There is no zero-point, thermal, spin–orbit or added dispersion term.", "known_errors": "Against measured barriers of interstitials, r²SCAN missed 13 in covalent semiconductors, mostly silicon, by 0.11 eV on average (at worst 0.75 too low); 5 of H, Li and He in TiO₂, SnO₂ and In₂O₃ by 0.42 eV on average (at worst 1.15 too low); and 10 loosely measured ones, most in nitrides, by 0.43 eV on average (at worst 1.15 too low). HSE06 did about as well. None was of a halogen or in HfO₂, ZrO₂ or Al₂O₃, and a measured barrier can include trapping or be along a harder direction. The search can miss a lower form or path. A second one, with other random starts and twice the effort, moved 3 of 97 barriers by over 0.1 eV. VASP, on the same structures, came within 0.02 eV of 18 r²SCAN barriers of closed-shell defects in hosts with a gap, on average, and 0.11 at worst.", "migration_barrier_eV": {"r2SCAN": 2.97, "HSE06": 2.87}, "r2SCAN_barrier_is_for_travel": "in all three dimensions, to within about 0.05 eV", "directions": {"about": "These are r²SCAN's as relaxed, and those by extent count from form A. Directions and planes are in the conventional cell, and stand for their equivalents, which together may span more dimensions than one path does. All but the lowest had a lighter search, and so are upper bounds.", "r2SCAN_barriers_by_extent_of_travel_eV": {"within the (1 0 0) plane": 2.97, "in all three dimensions": 2.98}}, "path": {"about": "Structures and energies here are r²SCAN's as relaxed, before the final single points, and energies count from form A. A letter stands for all of a form's copies by symmetry, and a hop may be taken either way. Up to five of the lowest forms are listed, with those on the path. Other atoms than those named may lie well off their sites.", "forms": {"A": {"r2SCAN_energy_eV": 0.0, "is": "Cu between the sites. Nearest to the guest are 4 O at 1.91 to 1.92 Å."}, "B": {"r2SCAN_energy_eV": 1.83, "is": "Cu between the sites, with a displaced Zr atom 2.7 Å from it. Nearest to the guest are 4 O at 1.81 to 2.10 Å."}, "C": {"r2SCAN_energy_eV": 2.1, "is": "Cu between the sites. Nearest to the guest are 4 O at 1.88 to 1.94 Å."}, "D": {"r2SCAN_energy_eV": 2.32, "is": "Cu between the sites, with a displaced Zr atom 2.5 Å from it. Nearest to the guest are 3 O at 1.84 to 1.88 Å and 1 O at 2.09 Å."}, "E": {"r2SCAN_energy_eV": 2.46, "is": "Cu between the sites, with a displaced Zr atom 2.6 Å from it. Nearest to the guest are 4 O at 1.85 to 1.97 Å and 1 O at 2.29 Å."}}, "hops": [{"hop": 1, "between": ["A", "A"], "largest_moves": "Cu by 3.7 Å", "r2SCAN_energies_along_it_eV": [0.0, 0.57, 0.84, 1.5, 2.53, 2.97, 2.55, 1.21, 0.33, 0.0], "is_the_highest": true, "its_moments_or_occupations_change_on_the_way": true}], "a_sequence_of_hops_that_repeats": [1], "at_the_highest_saddle": "Nearest to the guest are 4 O at 1.82 to 1.91 Å.", "in_HSE06": "Its value is from another path than this one, which comes close in r²SCAN."}, "r2SCAN_as_relaxed_by_sites_in_the_supercell_eV": {"96": 3.01, "240": 2.97, "96, for the larger cell's form and saddle": 3.05}, "structures": {"about": "The cells are the host's r²SCAN ones. The atoms are those within 4.5 Å of the guest, in Å from it, as r²SCAN relaxed them. The saddle needn't lie beside the lowest form.", "space_group": "P2_1/c (14)", "conventional_cell_ang": [[5.154, 0.0, 0.0], [0.0, 5.226, 0.0], [-0.872, 0.0, 5.259]], "supercell_ang": [[-3.41, 10.451, -10.518], [3.41, 10.451, 10.518], [14.59, 0.0, 5.259]], "lowest_form": ["Cu 0.00 0.00 0.00", "O -0.49 1.65 0.81", "O 0.49 -1.65 -0.81", "O 0.01 -0.83 1.73", "O -0.01 0.83 -1.73", "Zr 1.93 -0.23 -1.68", "Zr -1.93 0.23 1.68", "O 2.35 1.25 -0.15", "O -2.35 -1.25 0.15", "Zr 1.30 -2.46 1.10", "Zr -1.30 2.46 -1.10", "O 2.85 -1.28 0.06", "O -2.85 1.28 -0.06", "Zr 1.27 2.85 1.10", "Zr -1.27 -2.85 -1.10", "O 1.89 1.34 2.49", "O -1.89 -1.34 -2.49", "O 0.47 3.47 -0.81", "O -0.47 -3.47 0.81", "O -0.98 0.88 3.46", "O 0.98 -0.88 -3.46", "Zr 3.49 0.22 1.51", "Zr -3.50 -0.22 -1.51", "Zr 0.80 -0.19 3.73", "Zr -0.80 0.19 -3.73", "O 2.34 -1.35 2.71", "O -2.34 1.35 -2.71", "O -2.82 -1.33 2.79", "O 2.82 1.33 -2.79", "O 3.36 -1.39 -2.59", "O -3.36 1.39 2.58"], "highest_saddle": ["Cu 0.00 0.00 0.00", "O -1.72 0.53 -0.23", "O 0.94 0.83 1.36", "O 1.30 -0.25 -1.31", "O 0.37 -1.84 0.34", "Zr -0.47 -1.48 -1.85", "Zr 2.29 -0.89 0.70", "Zr -0.98 2.04 1.22", "O -1.97 0.29 2.34", "O -1.95 -2.34 -0.64", "O -1.13 0.17 -2.95", "O 0.71 2.40 -2.20", "Zr -3.18 -0.79 0.67", "O 0.27 3.39 0.41", "Zr 2.50 1.41 -1.99", "O -2.06 2.95 -0.55", "Zr -2.73 1.41 -1.99", "O 3.63 0.33 -0.35", "Zr -0.89 -3.43 1.07", "O 0.76 -2.89 -2.33", "O -2.45 -2.27 2.03", "Zr 1.62 1.39 3.31", "O -0.15 2.51 3.06", "O 3.22 0.22 2.30", "O 3.15 -2.38 -0.56", "O 0.42 -0.14 3.97", "O -0.12 -2.74 2.97", "O -3.87 -0.16 -1.28", "Zr -1.31 -1.23 3.71", "O 2.75 -2.32 2.08", "O 3.13 2.86 -0.56", "O 1.71 0.70 -3.87", "Zr -0.46 4.00 -1.54", "O -1.60 -2.39 -3.32", "O -2.53 3.01 2.13"]}, "warnings_in_any_run_including_those_set_aside": {"cutoff_below_recommended": "The cutoff of 420 eV is below the recommended 500 eV.", "lost_moment": "An atom or the cell lost its initial magnetic moment.", "changed_spin": "The magnetic moment of an atom or the cell changed by 0.2 Bohr magnetons between two SCF runs.", "changed_orbitals": "An atom's p, d or f electrons moved to other orbitals or atoms between two SCF runs.", "neb_electronic_states": "The barrier may be based on energies from two different electronic states.", "neb_end_point": "The last end point is at least 0.400 eV higher than another geometry on the same side of the energy maximum, so the barrier from this end point is underestimated."}, "run_times": ["a first look at one charge, with several r²SCAN relaxations side by side, in our DFT code (97 atoms): 520 s on 16 vCPUs (AMD EPYC).", "a stretch of the search, which is many r²SCAN relaxations and elastic bands, in our DFT code, 5 runs (97 to 241 atoms): 278 to 6,680 s each on 16 vCPUs (AMD EPYC).", "r²SCAN single point, in our DFT code, 2 runs (97 atoms): 24 to 30 s each on 16 vCPUs (AMD EPYC).", "r²SCAN single point, at the higher cutoff and on the finer mesh, in our DFT code, 5 runs (241 atoms): 192 to 244 s each on 16 vCPUs (AMD EPYC).", "relaxations in r²SCAN and then in HSE06, in our DFT code (97 atoms): 227 s on 16 vCPUs (AMD EPYC).", "elastic bands in r²SCAN and then in HSE06, with their ends' relaxations, in our DFT code, 4 runs (97 atoms): 1,298 to 2,334 s each on 16 vCPUs (AMD EPYC).", "HSE06 single point, in our DFT code (97 atoms): 190 s on 16 vCPUs (AMD EPYC)."]}